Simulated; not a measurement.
{"step": "RuHCl(CO)3* → RuCl(CO)3* + H*", "face": "RuAl(110)", "about": "Part of a network of reactions for the thermal atomic layer deposition of RuAl on itself. The slab was cut from the crystal at rev-vdW-DF2's lattice (a = 2.993 Å), and is 6.3 Å thick, with its lowest 50% of atoms held and Al and Ru outermost. In rev-vdW-DF2 its surface energy is 42% above that of the lowest face that was tried, (100), at chemical potentials midway between those of the film's equilibria with its two neighbouring solids. In rev-vdW-DF2's tests of this slab with Cl, CO and an adatom, a finer k-mesh than the energies' moved an energy of adsorption by up to 0.007 eV (0.4%), a wider cell (where the site was the same) by 0.01 eV (0.6%), and more held layers by 0.05 eV (2.7%), where the percentages are of those energies' mean size. The clean slab has no moment in rev-vdW-DF2, but r²SCAN+rVV10 has a magnetic state that is 1 meV an atom lower, which isn't used.", "method": "Plane-wave PAW DFT in our DFT code. rev-vdW-DF2 made the structures and vibrations, from starts that learned potentials proposed, and r²SCAN+rVV10, optB88-vdW and RPBE are single points on those structures. optB88-vdW is close kin to rev-vdW-DF2, so their agreement shows little, and RPBE has no dispersion, so it binds large fragments too weakly. A star marks what is adsorbed. Each fragment is alone in its cell on a clean face, where a film that grows is crowded and rough. Energies are electronic, with no zero-point energy unless they say so. The slab is Al32Ru32, with its lowest 32 atoms held, in a cell of 1.01 nm² by 25 Å, with a dipole correction. Its k-mesh is 2×2 shifted for structures and 3×3 for energies, which are extrapolated from a Gaussian smearing of 0.2 eV. Each energy had a search for lower electronic states. rev-vdW-DF2's also tested for a magnet, and the other methods have spin only where it found one. Wavenumbers are with the slab held still, so by the reduced mass the stretch of a bond to one of its atoms is too low, by up to about half where that atom is much the lighter. Reactants and products are each at their lowest found, and apart, from runs that aren't among those timed here. Atoms count as bonded within 1.22 times the sum of their covalent radii plus 0.1 Å, and hollows of different stacking aren't told apart.", "search": "The learned potential PET-MAD began 18 scans and 40 guesses with the bonds half made, and refined the lowest, which it also tried at 24 other places. Another learned potential climbed from 32 copies of the lowest tops. DFT tried 2 of the lowest paths, and a lower one may exist. Moves between sites and conformers are taken to be faster than the step. One calculator jumped between all these structures, which is the likely cause of any warning on its trajectory's energy.", "known_errors": ["Against 15 barriers of small molecules on Ru, Rh, Ir and NiAl, derived from measurements (three are those of functionals that match molecular beams, one of them RPBE), the mean absolute error was 0.41 eV (46% of the mean size) in rev-vdW-DF2, 0.50 (55%) in r²SCAN+rVV10, 0.35 (39%) in optB88-vdW and 0.16 (18%) in RPBE. On average rev-vdW-DF2 put the 7 from the gas 0.56 eV (77%) too low, the 5 splittings on the surface 0.29 eV (31%) too low and the 3 recombinations 0.28 eV (22%) too high. In rev-vdW-DF2, 29 differences between them of over 0.2 eV (0.87 on average) were 58% off, and 86% had the right sign. So rev-vdW-DF2 missed our pass mark (0.2 eV and 25%, with differences under 50% off and 85% right in sign). RPBE met it. Trends between faces are barely tested. No measured case had a halogen, a precursor or a large ligand, or was on Mo or a silicide.", "In all 26 whole reactions that were checked against tabulated enthalpies (of metal halides, carbonyls and RuO₄), all four methods put the way from the gaseous precursor to the film too far uphill, by a mean 1.6 to 1.9 eV a molecule (47% to 57% of the mean size). Their spread doesn't show this error, and how it's shared among the steps is unknown.", "A random 162 steps were searched again on PET-MAD alone, about three times as hard and from another seed. In rev-vdW-DF2 its top was over 0.1 eV lower (about 14% of a typical barrier) in 24, and that much higher in 11. Only 10 of the lower ones were converged saddles that lead to the products, and those were at most 0.5 eV lower.", "As a test of the program alone, VASP made r²SCAN+rVV10 single points on the same structures for 1099 steps of smaller fragments without spin. Its barriers differed from our DFT code's by a mean 0.004 eV (0.6% of their mean size), and by at most 0.03."], "outcome": "The top is a saddle that was converged on DFT's forces, with a negative curvature along its mode. DFT relaxations from its two sides gave the structures before and after it. Those could stop at 0.05 eV/Å, so either may be a shelf and no true minimum.", "top_above_the_reactants_eV": {"rev-vdW-DF2": 0.12, "r²SCAN+rVV10": 0.18, "optB88-vdW": 0.06, "RPBE": -0.21, "range": "0.39 eV, 274% of their mean size (0.12 eV without RPBE)"}, "reaction_energy_eV": {"rev-vdW-DF2": -0.55, "r²SCAN+rVV10": -0.63, "optB88-vdW": -0.53, "RPBE": -0.56, "range": "0.10 eV, 18% of their mean size (0.10 eV without RPBE)", "signs": "agree"}, "rates": {"about": "By transition-state theory, at kT/h over the highest in free energy of the top and the two sides, with no tunnelling, diffusion or count of equivalent paths. Where two fragments meet, a constant is per site, and is to be multiplied by both coverages. The adsorbate's atoms vibrate harmonically on a rigid slab, with imaginary modes and those under 50 cm⁻¹ raised to that, which understates the entropy of what is loosely bound.", "°C": [200, 300, 400], "forward": {"rev-vdW-DF2_zero_point_change_to_the_top_eV": -0.06, "rev-vdW-DF2_prefactor_over_the_top_at_300_°C_per_s": "7.7e+13", "log10_rate_constant_per_s": {"rev-vdW-DF2": [13.0, 13.1, 13.1], "r²SCAN+rVV10": [12.6, 12.9, 13.1], "optB88-vdW": [13.0, 13.1, 13.1], "RPBE": [13.0, 13.1, 13.1], "range": [0.4, 0.2, 0.0], "range_without_RPBE": [0.4, 0.2, 0.0]}}, "backward": {"rev-vdW-DF2_zero_point_change_to_the_top_eV": -0.02, "rev-vdW-DF2_prefactor_over_the_top_at_300_°C_per_s": "6.3e+13", "log10_rate_constant_per_s": {"rev-vdW-DF2": [6.6, 7.8, 8.6], "r²SCAN+rVV10": [5.4, 6.9, 8.0], "optB88-vdW": [6.9, 8.0, 8.8], "RPBE": [6.5, 7.7, 8.5], "range": [1.5, 1.1, 0.8], "range_without_RPBE": [1.5, 1.1, 0.8]}}}, "in_rev-vdW-DF2": {"apart": {"RuHCl(CO)3*": "Ru to 2 Al and 2 Ru; C to 1 Al and 2 Ru (×3); O to 1 Ru (×2); Cl to 2 Ru", "RuCl(CO)3*": "Ru to 2 Al and 2 Ru; C to 1 Al and 2 Ru (×3); O to 1 Ru (×2); Cl to 2 Ru", "H*": "H to 2 Ru"}, "along_the_path": {"before": {"eV_against_the_top_on_the_structures_mesh": -0.07, "parting_Ru1–H9_Å": 1.73, "bonded": "Ru to 2 Al and 2 Ru; C to 1 Al and 2 Ru (×2); O to 1 Ru; Cl to 2 Ru; H to 1 Al"}, "top": {"eV_against_the_top_on_the_structures_mesh": 0.0, "parting_Ru1–H9_Å": 2.15, "bonded": "Ru to 2 Al and 2 Ru; C to 1 Al and 2 Ru (×2); O to 1 Ru; Cl to 2 Ru; H to 1 Al and 2 Ru"}, "after": {"eV_against_the_top_on_the_structures_mesh": -0.21, "parting_Ru1–H9_Å": 3.19, "bonded": "Ru to 2 Al and 2 Ru; C to 1 Al and 2 Ru (×2); O to 1 Ru; Cl to 2 Ru; H to 1 Al and 2 Ru"}}, "at_the_top": {"bonds_to_the_slab_Å": {"Ru1–Al(s)": [2.59, 2.68], "Ru1–Ru(s)": [2.8, 2.86], "C4–Ru(s)": [2.05, 2.34], "C4–Al(s)": [2.36], "O5–Ru(s)": [2.23], "C6–Ru(s)": [2.0, 2.04], "C6–Al(s)": [2.42], "Cl8–Ru(s)": [2.5, 2.53], "H9–Ru(s)": [1.85, 1.99], "H9–Al(s)": [1.95]}, "own_bonds_Å": {"Ru1–C2": 1.89, "C2–O3": 1.15, "Ru1–C4": 2.0, "C4–O5": 1.24, "Ru1–C6": 2.53, "Ru1–O7": 2.3, "C6–O7": 1.23, "Ru1–Cl8": 2.58}, "bader_charge_e": -2.05, "bader_charges_e": {"Ru1": 0.29, "C2": 0.94, "O3": -1.09, "C4": 0.35, "O5": -1.06, "C6": 0.38, "O7": -1.06, "Cl8": -0.46, "H9": -0.32}, "work_function_eV": {"clean": 4.91, "with_it": 5.52}, "d_band_centre_of_the_bonded_atoms_when_clean_eV": -0.83, "largest_move_of_a_slab_atom_Å": 0.21, "wavenumbers_cm-1": "431i 47 57 107 111 124 153 166 175 196 210 251 284 331 364 376 393 441 451 473 483 550 789 1071 1463 1508 1994", "structure_Å": "Ru1 0.00 0.00 2.00; C2 0.50 -0.92 3.57; O3 0.81 -1.52 4.51; C4 1.95 0.25 1.60; O5 2.90 0.79 2.19; C6 -0.61 2.40 1.47; O7 -0.39 2.17 2.66; Cl8 -2.57 -0.06 2.14; H9 0.38 -1.92 1.10; Al(s) 0.83 1.35 -0.17; Al(s) -0.93 -1.16 -0.12; Ru(s) -1.77 1.32 0.18; Ru(s) 1.73 -1.14 0.11; Ru(s) 3.40 1.26 0.07; Ru(s) -0.07 3.74 0.09; Ru(s) -3.49 -1.05 0.04; Ru(s) -0.02 -3.54 0.02"}}, "notes": ["In RPBE the top lies below the reactants or the products, so the barrier is only the rise to the higher of those."], "run_times": ["a search for a fragment's poses with the learned potential PET-MAD (73 atoms): 568 s on 16 vCPUs (Intel Xeon).", "a search for a step's saddles with the learned potential PET-MAD (73 atoms): 1,131 s on 16 vCPUs (Intel Xeon).", "rev-vdW-DF2 search for a saddle and its ends in our DFT code, with the learned potential PET-MAD choosing the steps (73 atoms): 977 s on 16 vCPUs (Intel Xeon).", "rev-vdW-DF2 relaxation of a slab in our DFT code (64 atoms): 22 s on 16 vCPUs (AMD EPYC).", "rev-vdW-DF2 single point on a slab in our DFT code, with a search for lower electronic states, 3 runs (64 to 73 atoms): 15 to 615 s each on 16 vCPUs (AMD EPYC, Intel Xeon).", "r²SCAN+rVV10 single point on a slab in our DFT code, with a search for lower electronic states, 2 runs (64 to 73 atoms): 202 to 305 s each on 16 vCPUs (Intel Xeon).", "optB88-vdW single point on a slab in our DFT code, with a search for lower electronic states, 2 runs (64 to 73 atoms): 29 to 72 s each on 16 vCPUs (AMD EPYC, Intel Xeon).", "RPBE single point on a slab in our DFT code, with a search for lower electronic states, 2 runs (64 to 73 atoms): 24 to 77 s each on 16 vCPUs (AMD EPYC, Intel Xeon).", "searches for saddles and their ends with a learned potential, and not DFT (73 atoms): 24 s on one shared H100.", "rev-vdW-DF2 force constants of an adsorbate by finite differences in our DFT code, 2 runs (73 atoms): 341 to 424 s each on 16 vCPUs (Intel Xeon)."]}